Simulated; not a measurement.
{"formula": "C22H38N2O6S2", "space_group": "P-1", "property": "spin–orbit splittings at the band edges", "method": {"name": "r²SCAN with spin–orbit coupling", "program": "dft", "known_error": "In our tests on 11 semiconductors with no atom heavier than tellurium, r²SCAN's split-off energies were typically 5% under the measured ones (in Carrier and Wei, arXiv:cond-mat/0403409), while its gaps are usually too narrow, and its spin splittings have had only one test against measurement (Sakano et al., arXiv:1205.3005)."}, "notes": ["The bands, and so the gap, were made self-consistent with spin–orbit coupling, with no atom moved.", "The crystal has an inversion, which with time reversal keeps every level twofold, so no band's spins are split.", "Coordinates of k are in the reciprocal axes of the conventional cell.", "The remaining notes are on the crystal's structure and ground state.", "In a crystal of molecules, the gap in r²SCAN+rVV10 was typically 35 to 45% narrower than by G₀W₀ in our tests."], "values": {"r²SCAN_gap_without_the_coupling_eV": 3.34, "r²SCAN_gap_with_the_coupling_eV": 3.34, "valence_top_at": "zone-boundary point k = (0, 0.5, 0.5)", "conduction_bottom_at": "near k = (0.5, 0.5, 0.17)", "valence_spin_splitting_meV": 0, "valence_spin_splitting_coefficient_α_eV_Å": 0, "conduction_spin_splitting_meV": 0, "conduction_spin_splitting_coefficient_α_eV_Å": 0}, "structure": {"cell": {"a": 7.806, "b": 8.777, "c": 9.349, "alpha": 73.85, "beta": 87.59, "gamma": 74.75}, "sites": [["C", "2i", 0.0379, 0.2144, 0.2643], ["C", "2i", 0.0866, 0.9652, 0.5354], ["C", "2i", 0.1049, 0.8403, 0.6734], ["C", "2i", 0.1231, 0.8597, 0.1526], ["C", "2i", 0.1558, 0.5623, 0.2841], ["C", "2i", 0.207, 0.1458, 0.335], ["C", "2i", 0.2311, 0.0234, 0.4666], ["C", "2i", 0.2401, 0.7048, 0.2551], ["C", "2i", 0.3232, 0.2466, 0.9269], ["C", "2i", 0.3671, 0.3053, 0.6508], ["C", "2i", 0.4565, 0.2406, 0.8045], ["H", "2i", 0.0192, 0.3082, 0.1584], ["H", "2i", -0.0021, 0.897, 0.2058], ["H", "2i", 0.0284, 0.5934, 0.336], ["H", "2i", 0.0944, 0.8366, 0.0485], ["H", "2i", 0.1314, 0.539, 0.1788], ["H", "2i", 0.1841, 0.962, 0.1268], ["H", "2i", 0.2354, 0.1711, 0.9182], ["H", "2i", 0.2396, 0.4502, 0.3568], ["H", "2i", 0.2441, 0.3726, 0.9149], ["H", "2i", 0.2693, 0.7257, 0.3604], ["H", "2i", 0.2851, 0.4313, 0.6345], ["H", "2i", 0.3198, 0.1886, 0.2854], ["H", "2i", 0.2823, 0.2274, 0.6414], ["H", "2i", 0.3621, 0.9703, 0.5192], ["H", "2i", 0.39, 0.1978, 0.0366], ["H", "2i", 0.3902, 0.6664, 0.0751], ["H", "2i", 0.4617, 0.3036, 0.5616], ["H", "2i", 0.4781, 0.5355, 0.2346], ["H", "2i", 0.463, 0.8855, 0.1792], ["O", "2i", 0.2856, 0.642, 0.9119], ["O", "2i", 0.3588, 0.9022, 0.7984], ["O", "2i", 0.4372, 0.6803, 0.6777], ["N", "2i", 0.4169, 0.6588, 0.1849], ["S", "2i", 0.3127, 0.761, 0.7735]], "relaxed_in": "r²SCAN+rVV10", "starting_structure": "a measured one from the Crystallography Open Database"}, "ground_state": {"method": "r²SCAN+rVV10", "program": "dft", "energy_above_hull_meV_per_atom": 108, "magnetic_order": "none"}, "notes_on_the_results": {"notes": ["Without the coupling, neither edge is a threefold level that lies clear of the other bands, so no split-off energy is given.", "The remaining notes are on the crystal's structure and ground state.", "Its volume ends 7% smaller than in the measured structure from which it began. The calculation leaves out thermal and zero-point expansion."]}, "run_times": {"this_property": ["r²SCAN single point, 2 runs (70 atoms): 16 s (18 k-points) and 32 s (75 k-points) on 16 vCPUs (Intel Xeon).", "r²SCAN single point with band energies, 2 runs (70 atoms, 18 k-points): 29 s (bands at 52 k-points) and 47 s (bands at 78 k-points) on 16 vCPUs (Intel Xeon).", "r²SCAN+SOC single point with band energies (70 atoms, 18 k-points, with a search for the band edges over many further k-points): 24 s on 16 vCPUs (AMD EPYC).", "Together these used 39 vCPU-minutes."]}}